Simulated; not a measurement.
{"material": "amorphous Sc₂O₃", "defect": "Zr in place of Sc", "method": "These results are calculated by density functional theory, in the hybrid HSE06 unless a key names another functional. The film is modelled by 6 periodic cells, with no surface, which were chosen from 11 for a low energy and a wide gap. First the learned potential PET-MAD-S 1.6 quenched them from the melt at about 300 K/ps, with springs to keep hot anions from pairing. r²SCAN then aged each by keeping whichever of over 100 local disturbances lowered it, and r²SCAN+rVV10 relaxed it to zero stress. Plain r²SCAN then relaxed its atoms once more. Each site is a random Sc atom of a cell. The film only relaxes about the defect, and isn't melted or annealed with it, so an impurity that was there during growth may be bonded otherwise. Our plane-wave PAW DFT code relaxed each charge at fixed volume and spin, first in r²SCAN (500 eV) from distorted starts and from the neighbouring charges' structures, and then in HSE06 (450 eV) from the best of those, at Γ. Spin–orbit coupling and zero-point motion are left out. Charged cells have Kumagai and Oba's correction, and vertical levels that of Gake et al., both in our own code, with the film's dielectric constants from perturbation theory in r²SCAN, at Γ in one to three of its cells.", "known_error": "In our tests, mostly on vacancies, H and main-group guests in oxides and nitrides, a site's thermodynamic level in HSE06 moved by 0.05 eV in VASP at the same structures (root mean square), by 0.2 in a cell four times as large, and by 0.2 with 60% more starts, which moved a mean of six sites by 0.1. Most hardly moved, and a few by 1 eV or more. Those starts moved HSE06's vertical levels by 0.4 eV, and formation energies in both HSE06 and r²SCAN by 0.2, apart from two sites in Si₃N₄. Where we compared them, HSE06's gaps of such cells lay from about 1.5 eV under measured ones (SiO₂ and AlN) to about 1 over (Nb₂O₅), so whether a level near an edge is in a real film's gap isn't settled.", "check_against_measurements": "In HSE06, eleven vertical levels in amorphous oxides were 0.9 eV from measured absorption, photoemission and detrapping energies (root mean square), which misses our bar of 0.6, though an absorption also has the attraction that these leave out. The error in a change was 1.2 eV, against 2.1 for predicting none. HSE06's thermodynamic levels in two silicate glasses failed against redox potentials in melts: under 80% of pairs were in order, and changes were worse than predicting none. A melt compensates each charge and these cells don't, and the errors follow the defect's charge, by about 1 eV for each unit.", "definitions": "A level is the Fermi level at which two relaxed charges are equal in energy, whatever barrier lies between them. A vertical level keeps the atoms of its first charge, and has no attraction between electron and hole. Each method's edges are its own highest filled and lowest empty levels of the same cell with nothing added. They can be tail states, and they and the film's own traps can lie on the miscoordinated atoms that a fast quench leaves. U is the level at which a charge gains an electron less that at which it loses one. It is given only at sites where every carrier is on or beside the defect, and the spin on the Zr changes in both steps with no bond between anions made or broken, so its mean needn't be the difference of the mean levels. A carrier counts as spread if under about half of it lies in a sphere of 15 atoms' volume. So small a cell can't hold a shallow, hydrogen-like state. A state with no unpaired electron is spin-restricted. Each method has its own state of each charge, which is the lowest that it found, except that one with a spread carrier has to be 0.7 eV lower to count, and one with a carrier trapped elsewhere 0.5 eV. Charges that weren't tried can be lower, as the film itself can trap further carriers. A bond is any contact within 0.45 Å of the covalent radii's sum that no third atom bridges at over 80°. Formation energies have the Fermi level at the method's own valence edge, and exchange atoms with ω-Zr and hcp Sc. They leave out what the glass itself gained, where undoing the defect shows a gain. If the Zr held all the change, its formal valence would be the charge plus 3. An atom's spin or share is that in its Voronoi cell.", "charges_tried": ["+1", "0", "−1"], "site": "6 of 6", "place_angstrom": [5.67, 10.42, 3.31], "bonds_of_the_Sc_that_was_there_in_r2scan": "O at 2.07, O at 2.11, O at 2.13, O at 2.16, O at 2.19, O at 2.29 Å", "the_host_cells_atoms_by_number_of_bonds_in_r2scan": {"O": {"3": 11, "4": 47, "5": 5}, "Sc": {"5": 11, "6": 26, "7": 5}}, "structure_before_relaxing_made_from_the_r2scan_host": {"lattice_angstrom": [[10.749, 0.004, 0.119], [0.006, 10.828, -0.389], [0.119, -0.389, 11.073]], "positions_angstrom": {"O1": [7.87, 3.09, 1.65], "O2": [8.05, 6.37, 4.39], "O3": [10.41, 5.9, 5.78], "O4": [9.61, 8.1, 2.52], "O5": [0.47, 0.42, 10.65], "O6": [5.82, 0.09, 9.94], "O7": [10.68, 8.54, 6.09], "O8": [8.49, 8.98, 4.66], "O9": [9.65, 0.44, 4.93], "O10": [7.33, 9.63, 2.13], "O11": [8.49, 6.71, 7.61], "O12": [3.04, 10.02, 10.82], "O13": [5.06, 10.69, 5.31], "O14": [1.41, 7.15, 3.74], "O15": [2.46, 1.36, 5.03], "O16": [10.0, 0.78, 2.23], "O17": [8.26, 1.19, 7.16], "O18": [8.86, 2.32, 9.85], "O19": [8.72, 3.81, 4.57], "O20": [0.76, 10.02, 3.03], "O21": [8.19, 4.95, 10.36], "O22": [0.47, 8.38, 8.57], "O23": [3.87, 9.91, 2.3], "O24": [2.87, 8.77, 5.28], "O25": [8.31, 9.67, 8.05], "O26": [4.74, 6.94, 1.35], "O27": [3.66, 5.22, 3.93], "O28": [5.63, 8.47, 4.0], "O29": [10.45, 9.1, -0.01], "O30": [10.24, 5.45, 3.1], "O31": [7.9, 7.93, 10.43], "O32": [3.59, 4.81, 8.78], "O33": [10.65, 6.36, 0.24], "O34": [5.71, 0.81, 1.76], "O35": [0.77, 2.86, 8.81], "O36": [5.37, 4.53, 0.22], "O37": [4.52, 6.53, 6.08], "O38": [5.31, 8.5, 7.76], "O39": [2.96, -0.4, 8.24], "O40": [6.33, 2.83, 9.13], "O41": [6.06, 6.21, 9.04], "O42": [3.1, 2.01, 10.81], "O43": [4.62, 3.0, 5.43], "O44": [2.4, 5.02, 1.35], "O45": [8.42, 0.02, 10.83], "O46": [0.68, 5.55, 8.78], "O47": [0.11, 0.12, 7.93], "O48": [1.96, 4.44, 5.77], "O49": [3.23, 2.32, 8.07], "O50": [1.15, 3.18, 3.33], "O51": [1.83, 8.14, 1.21], "O52": [6.68, 4.62, 6.57], "O53": [9.13, 4.09, 7.77], "O54": [2.13, 7.05, 7.15], "O55": [10.56, 2.51, 5.88], "O56": [5.52, 8.52, 10.67], "O57": [10.68, 3.56, 0.59], "O58": [6.91, 1.3, 4.12], "O59": [7.58, 6.55, 1.63], "O60": [3.23, 7.63, 9.7], "O61": [6.18, 4.54, 3.26], "O62": [4.07, 2.88, 2.43], "O63": [1.91, 1.2, 2.07], "Sc64": [10.06, 7.41, 4.41], "Sc65": [0.09, 4.18, 4.66], "Sc66": [9.51, 1.89, 0.65], "Sc67": [7.46, 0.83, 9.07], "Sc68": [2.32, 8.95, 3.33], "Sc69": [8.28, 4.92, 2.87], "Sc70": [6.18, 2.53, 2.78], "Sc71": [9.14, 7.6, 0.65], "Sc72": [4.33, 9.62, 9.21], "Sc73": [4.37, 3.19, 9.66], "Sc74": [9.24, 10.09, 2.96], "Sc75": [8.39, 1.95, 5.29], "Sc76": [3.9, 1.34, 6.37], "Sc77": [4.17, 6.64, 8.16], "Sc78": [3.02, 3.25, 4.24], "Sc79": [0.97, 10.42, 0.84], "Sc80": [5.35, 4.88, 5.12], "Sc81": [6.25, 6.8, 0.02], "Sc82": [10.0, 2.2, 7.77], "Sc83": [7.33, 7.86, 3.26], "Sc84": [7.17, 3.7, -0.13], "Sc85": [10.22, 4.27, 10.02], "Sc86": [0.98, 6.3, 1.9], "Sc87": [4.82, 8.74, 5.77], "Sc88": [7.22, 7.95, 8.52], "Sc89": [1.62, 9.13, 6.96], "Sc90": [6.76, 10.26, 0.19], "Sc91": [7.28, 4.61, 8.44], "Sc92": [1.68, 3.15, 1.28], "Sc93": [10.01, 9.87, 9.41], "Sc94": [1.87, 1.11, 9.23], "Sc95": [1.27, 7.26, 10.09], "Sc96": [8.44, 5.31, 6.04], "Sc97": [4.36, 5.07, 1.99], "Sc98": [3.74, 8.54, 0.66], "Sc99": [0.73, 1.2, 3.98], "Sc100": [2.01, 4.13, 7.79], "Sc101": [3.73, 1.02, 1.32], "Sc102": [9.27, 10.05, 6.22], "Sc103": [10.61, 6.81, 7.54], "Sc104": [2.6, 6.42, 5.29], "Zr105": [5.67, 10.42, 3.31]}}, "gap_in_hse06_ev": 5.51, "gap_in_r2scan_ev": 4.24, "levels": [{"charges": "+1/0", "above_valence_edge_in_hse06_ev": 4.58, "below_conduction_edge_in_hse06_ev": 0.93, "above_valence_edge_in_r2scan_ev": 3.72}, {"charges": "0/−1", "above_valence_edge_in_hse06_ev": 4.87, "below_conduction_edge_in_hse06_ev": 0.64, "above_valence_edge_in_r2scan_ev": 4.07}], "vertical_levels": [{"from_charge": "+1", "to_charge": "0", "above_valence_edge_in_hse06_ev": 5.48, "below_conduction_edge_in_hse06_ev": 0.03}, {"from_charge": "0", "to_charge": "+1", "above_valence_edge_in_hse06_ev": 3.43, "below_conduction_edge_in_hse06_ev": 2.08}, {"from_charge": "−1", "to_charge": "0", "above_valence_edge_in_hse06_ev": 3.88, "below_conduction_edge_in_hse06_ev": 1.63}], "u_by_charge_in_hse06_ev": {"0": 0.28}, "states_in_hse06": [{"charge": "+1", "unpaired_electrons": 0, "lowest_of_the_charges_tried_at_fermi_levels": "below 4.58 eV", "formation_energy_in_r2scan_ev": -2.4, "correction_included_in_hse06_ev": 0.18, "bonds_of_the_added_Zr": "O at 2.06, O at 2.07, O at 2.08, O at 2.14, O at 2.15, O at 2.23 Å", "unpaired_electrons_tried_in_either_method": [0], "starts": {"HSE06": 1, "r²SCAN": 7}, "largest_force_ev_per_angstrom": 0.046}, {"charge": "0", "unpaired_electrons": 1, "carriers": "on or beside the defect", "lowest_of_the_charges_tried_at_fermi_levels": "above 4.58 eV and below 4.87 eV", "formation_energy_in_r2scan_ev": 1.32, "bonds_of_the_added_Zr": "O at 2.11, O at 2.13, O at 2.14, O at 2.15, O at 2.21, O at 2.31 Å", "atoms_with_most_spin": [{"atom": "Zr105", "spin": 0.4}, {"atom": "Sc70", "spin": 0.17, "from_the_added_atom_angstrom": 3.0, "bonds": "O at 2.02, O at 2.06, O at 2.09, O at 2.15, O at 2.24 Å"}], "unpaired_electrons_tried_in_either_method": [1], "starts": {"HSE06": 1, "r²SCAN": 8}, "largest_force_ev_per_angstrom": 0.041, "relaxed_positions_of_atoms_that_moved_over_0.15_angstrom": {"Sc70": [6.07, 2.54, 2.88]}}, {"charge": "−1", "unpaired_electrons": 0, "carriers": "on or beside the defect", "lowest_of_the_charges_tried_at_fermi_levels": "above 4.87 eV", "formation_energy_in_r2scan_ev": 5.39, "correction_included_in_hse06_ev": -0.01, "bonds_of_the_added_Zr": "O at 2.07, O at 2.13, O at 2.19, O at 2.19, O at 2.25, O at 2.38 Å", "other_minima": [{"uncorrected_energy_over_this_in_hse06_ev": 0.11, "unpaired_electrons": 2, "carriers": "some trapped elsewhere in the film"}], "unpaired_electrons_tried_in_either_method": [0, 2], "starts": {"HSE06": 2, "r²SCAN": 12}, "largest_force_ev_per_angstrom": 0.016, "relaxed_positions_of_atoms_that_moved_over_0.15_angstrom": {"O12": [3.15, 10.01, 10.99], "O39": [2.88, -0.49, 8.4], "O42": [3.04, 2.09, 10.65], "O43": [4.77, 3.08, 5.15], "O49": [3.29, 2.32, 7.92], "O58": [7.06, 1.21, 4.15], "O62": [3.95, 2.98, 2.32], "Sc70": [5.9, 2.5, 3.07], "Sc76": [4.04, 1.46, 6.15], "Sc80": [5.39, 5.02, 5.03], "Sc101": [3.79, 0.87, 1.74]}}]}